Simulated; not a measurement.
{"formula": "YSi3", "space_group": "I4/mmm", "property": "phonon-limited electrical resistivity", "method": {"name": "Harmonic phonons and their coupling to the electrons by linear response in r²SCAN, without spin–orbit coupling, and then the Boltzmann equation, whose result our own script scales to the converged plasma energy", "program": "dft", "known_error": "In our tests it gave 0.35 to 1.6 times the measured resistivities of 37 compounds, and typically 0.85 times."}, "notes": ["The mesh of phonons stands for a supercell 14 Å wide. The electrons' smearing of 0.4 eV, with which the phonons were calculated, can hide a weak charge-density wave. For the sums over the Fermi surface, the phonons and their coupling were interpolated onto a much denser mesh.", "The resistivity that is given without an axis is the inverse of the conductivity's mean over directions, the mean free path is a mean too, and the plasma energy a root mean square.", "In our tests on 20 superconductors, λ in r²SCAN was typically 1.5 times the value inferred from experiment.", "The remaining notes are on the crystal's structure and ground state.", "A real form can lie above another if it is made at high pressure or temperature. DFT can also misrank two forms, as r²SCAN puts rutile above anatase, and hcp Co above bcc."], "caution": "The crystal's structure or ground state is in some doubt; see the notes after the results.", "values": {"resistivity_300K_microohm_cm": 39, "resistivity_by_axis_300K_microohm_cm": {"a": 35, "c": 52}, "resistivity_rise_300K_percent_per_K": 0.38, "resistivity_77K_microohm_cm": 5.2, "resistivity_of_8nm_wire_along_best_of_three_axes_300K_microohm_cm": 47, "current_weighted_mean_free_path_300K_nm": 5.3, "drude_lifetime_300K_fs": 7.0, "electronic_thermal_conductivity_by_wiedemann_franz_300K_W_per_m_K": 19, "plasma_energy_eV": 4.2, "plasma_energy_by_axis_eV": {"a": 4.5, "c": 3.7}, "root_mean_square_fermi_speed_1e6_m_per_s": 0.59, "states_of_both_spins_at_fermi_level_per_eV_per_atom": 0.35, "electron_phonon_coupling_lambda": 0.61, "transport_electron_phonon_coupling": 0.62, "phonon_energy_below_which_half_of_the_transport_coupling_lies_meV": 20, "phonon_energy_below_which_half_of_the_resistivity_at_77K_lies_meV": 15}, "structure": {"cell": {"a": 7.213, "c": 10.865}, "sites": [["Y", "4d", 0, 0.5, 0.25], ["Y", "4e", 0, 0, 0.1707], ["Si", "8i", 0.3287, 0, 0], ["Si", "16m", 0.187, 0.187, 0.3896]], "relaxed_in": "r²SCAN", "starting_structure": "a calculated one from the Materials Project"}, "ground_state": {"method": "r²SCAN", "program": "dft", "energy_above_hull_meV_per_atom": 161, "magnetic_order": "none"}, "notes_on_the_results": {"notes": ["In μΩ cm, the resistivity is 1207 times the transport coupling, λ_tr, over the square of the plasma energy in eV, times 0.93 for how fully 300 K excites the phonons, and times 1.01 for the rest: the current favours the states that scatter least, and the bands change within kT of the Fermi level. The rise with temperature and the value at 77 K are by Ziman's formula, which at 77 K lay 10 to 80% above the full Boltzmann equation in our tests.", "The wire is a square one along a, the best of three directions at right angles, whose walls scatter every electron diffusely. Wires in other directions may differ: in our two tests on cubic metals, they gave up to 7% more in NiAl, and about twice as much in ReO₃.", "The mean free path isn't scaled to the converged plasma energy, and its convergence with the mesh for the Fermi surface wasn't checked. With an eighth of the points on the mesh for the Fermi surface, the resistivity comes out 7% higher, and changes by up to 7% along single directions, and the wire's differs by 8%. The density of states on the mesh for the Fermi surface is 5% below the converged one, so λ is probably about as much too low. The figure that is given for the states at the Fermi level is the converged one, and not the mesh's. There were 2 runs, in which the phonons' mesh, the k-points and the Fermi surface's mesh stood for supercells of the following widths. At 14, 29 and 87 Å, the Fermi surface wasn't well resolved, and λ was 0.58. The run at 14, 29 and 115 Å gave this result. The phonons' own mesh wasn't refined.", "The remaining notes are on the crystal's structure and ground state.", "Another structure of this formula, one built by analogy with a form of YGe₃, in space group Cmcm, lies 19 meV per atom below the crystal."]}, "run_times": {"this_property": ["r²SCAN single point, 2 runs (16 atoms): 11 s (75 k-points) and 18 s (7×7×7 k-mesh) on 4 vCPUs (AMD EPYC).", "r²SCAN relaxation, 2 runs (16 atoms): 8 s (5×5×5 k-mesh, 6 steps) and 8 s (7×7×7 k-mesh, 5 steps) on 16 vCPUs (AMD EPYC).", "r²SCAN DFPT electron–phonon coupling with its ground state, Boltzmann resistivity and Eliashberg equations, 2 runs (16 atoms, 4×4×4 k-mesh, 2×2×2 q-mesh): 49 min (16×16×16 fine k- and q-mesh) and 1.7 h (12×12×12 fine k- and q-mesh) on 60 vCPUs.", "Together these used 152 vCPU-hours."]}}